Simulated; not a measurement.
{"material": "amorphous SiO₂/largely crystalline HfO₂ with an oxide layer of 75% Gd and 25% Th", "family": "dipole layers between amorphous silica and largely crystalline hafnia", "design": {"dopant": "Gd", "codopant": "Th", "share": 25}, "added_cations_1e14_per_cm2": {"Gd": 5.44, "Th": 1.81}, "method": "Learned potentials made this structure. NEP89 quenched the two films, and PET-MAD relaxed them, and then, with every mass set to 25 u, melted the middle of the stack at 5000 K, held it at 3200 K for 4.5 ps, cooled it to 1400 K in 9 ps and then to 100 K, and relaxed it. r²SCAN in VASP at 420 eV (PAW, Γ point, dipole correction) then relaxed it for up to 12 steps, towards 0.12 eV/Å. Atoms tagged 0 stayed where the potentials put them, and those tagged 2 moved as one body. A threshold shift is the vacuum step of a blank, which is the same stack with a layer of HfO₂, less this stack's. The learned potential is poor for open 4f shells, so it melted Y in place of Gd, and only the DFT relaxation tells the two apart. There Gd is trivalent, with its 4f electrons held in the core, so their levels are left out of the gap. Our DFT code has no PAW file of Eu, Gd or Yb with 4f in the core, so VASP calculated these cells. The undoped ones are our DFT code's.", "check_against_measurements": "This method missed its check: for six elements, differences between mean shifts were 0.32 V off, where 0.25 was allowed and predicting no change gives 0.44. That supports a large change's direction, and not its size. The other quantities are unchecked. Measured with Gd alone, in other stacks: about −0.35 V from a cap of unknown dose, though +0.11 V without the gate's silicon overlayer (Caraveo-Frescas et al., Applied Physics Letters, 2012). No measured shift was compared for Th.", "limits": "There is no silicon channel, gate metal or fixed charge, and the layer was put at the interface by hand. The potentials have no explicit long-range electrostatics. PET-MAD's energies favour large dipoles more than r²SCAN's do, so it probably exaggerates differences between layers. The slab's free faces can set its gap. The melt's height is fixed by an assumed volume for each oxide, which the added thickness mostly repeats.", "note": "This is one small glass. Its step scatters from glass to glass by 0.6 to 1.2 V, depending on the layer, so only the mean of many is a prediction. A state's shares are of its weight inside VASP's PAW spheres, and another division would give other shares.", "zero_of_the_shifts": "The blank only adds HfO₂ to HfO₂, which should shift nothing, yet its vacuum step lies 0.26 ± 0.05 V from that of the stack with no layer, for an unknown cause. So the zero of these shifts is unsure by about that much, and those from the blank were mostly more negative than the measured ones.", "threshold_shift_of_all_cells_V": {"mean": -0.355, "standard_error": 0.073, "cells": 128, "mean_from_the_stack_with_no_layer": -0.09}, "r2SCAN": {"vacuum_step_hafnia_less_silica_eV": -1.615, "slab_gap_eV": 4.578, "highest_filled_state_shares": {"O": 0.95, "Si": 0.0, "Hf": 0.05, "Gd": 0.0, "Th": 0.0}, "lowest_empty_state_shares": {"O": 0.15, "Si": 0.0, "Hf": 0.83, "Gd": 0.02, "Th": 0.01}, "threshold_shift_V": -0.281, "largest_force_left_eV_per_angstrom": 0.13, "dopants": {"Gd": {"effective_coordination_number": 5.07, "oxygen_bond_angstrom": 2.255, "share_of_its_oxygens_on_Si": 0.5, "share_of_its_oxygens_on_Hf": 0.5}, "Th": {"effective_coordination_number": 5.17, "oxygen_bond_angstrom": 2.311, "share_of_its_oxygens_on_Si": 0.4, "share_of_its_oxygens_on_Hf": 0.6}}, "Si_O_Si_bridges": 41, "oxygens_on_one_Si": 14, "O_O_bonds": 0}, "structure_from_the_learned_potentials": {"cell_angstrom": [10.5, 10.5, 29.0], "elements": "O O O O Si Si O Si Si Si Si O O Si O O O O Si O O O Si O O O Si Si O Si Si Si Si O O O O Si O O O Si O Si O O O O Si O O O O O O Si Si O Si O O O O O Si O O O O Si O O Hf O O O O O O O O O O O O O O Hf O Hf O Hf O O Hf O O O O O Hf Hf O Hf O O O O O Hf O Hf Hf Hf O Hf O Hf O Hf O O O O O O Hf Hf Hf O Hf O O O Hf Hf Hf O O O O Hf Hf O O O O Gd Gd O Gd O O Gd Th Gd O Gd O Th O O O O O", "tags": "111001101011111101001001001001000101011101111011100000110100111010100101112111121122211222112212121121212222222112221212121211122212112121121112111111111111111111111", "positions_angstrom": [[1.088, 3.263, 10.491], [2.348, 6.745, 12.623], [10.249, 5.955, 12.855], [1.158, 9.436, 7.078], [10.282, 9.322, 7.884], [6.338, 5.348, 12.309], [4.271, 1.652, 12.327], [3.871, 9.848, 6.392], [9.731, 6.97, 14.054], [7.702, 5.45, 6.343], [4.336, 0.04, 9.196], [3.981, 6.56, 10.538], [1.13, 5.932, 10.563], [5.266, 0.926, 16.385], [3.291, 9.726, 13.224], [8.696, 2.973, 12.61], [6.388, 6.367, 6.144], [10.3, 0.262, 11.743], [8.786, 3.986, 8.736], [4.925, 8.612, 6.222], [10.22, 4.676, 8.815], [4.45, 1.598, 8.713], [5.206, 7.167, 6.905], [8.166, 9.394, 10.973], [5.641, 7.363, 8.47], [8.546, 9.056, 5.304], [3.578, 5.849, 11.945], [4.771, 2.083, 7.2], [7.656, 3.997, 5.609], [1.111, 4.599, 9.611], [1.164, 9.407, 5.466], [3.706, 4.853, 7.8], [9.131, 0.048, 5.707], [4.947, 4.884, 8.884], [3.899, 6.18, 6.864], [8.191, 3.542, 10.134], [9.299, 10.493, 7.336], [7.549, 2.886, 11.459], [5.902, 10.082, 9.549], [3.263, 4.247, 11.93], [9.624, 7.906, 7.423], [9.85, 9.454, 10.982], [4.272, 3.538, 14.243], [6.818, 10.303, 10.879], [3.595, 10.321, 10.62], [0.422, 7.996, 5.058], [9.437, 6.026, 15.371], [6.507, 6.1, 10.82], [5.353, 6.261, 9.666], [3.931, 3.467, 6.968], [6.352, 2.299, 7.068], [4.395, 0.877, 6.157], [0.125, 0.099, 5.0], [2.744, 9.601, 5.207], [8.046, 2.922, 16.323], [3.511, 2.959, 12.954], [9.46, 7.758, 5.788], [0.102, 8.158, 11.649], [7.792, 2.586, 6.414], [8.871, 6.288, 5.567], [6.248, 3.75, 11.89], [7.193, 1.356, 11.093], [7.401, 5.426, 13.483], [8.246, 1.367, 5.425], [4.143, 0.037, 12.151], [8.867, 2.793, 7.625], [5.952, 7.71, 18.312], [2.251, 5.004, 8.499], [7.91, 5.144, 7.949], [0.825, 6.741, 11.888], [3.472, 9.816, 7.98], [10.398, 9.438, 9.463], [1.839, 2.728, 18.554], [8.55, 8.053, 13.943], [1.453, 9.624, 23.997], [5.088, 8.1, 15.061], [0.372, 9.799, 19.687], [8.387, 4.534, 18.431], [5.726, 6.082, 20.282], [6.695, 6.125, 24.0], [3.125, 9.61, 20.309], [3.22, 7.927, 18.393], [1.767, 7.873, 22.18], [9.51, 9.628, 23.947], [9.507, 6.132, 23.954], [8.127, 1.115, 18.324], [5.456, 2.514, 16.797], [5.548, 0.876, 23.568], [4.298, 4.383, 21.987], [8.14, 6.129, 22.478], [5.65, 9.658, 20.121], [4.608, 7.909, 19.892], [4.297, 0.876, 21.982], [7.023, 4.378, 22.184], [7.137, 6.179, 18.837], [7.022, 0.877, 22.184], [3.18, 6.116, 20.292], [4.253, 6.136, 23.945], [8.451, 6.185, 20.4], [0.208, 1.384, 17.644], [5.552, 4.377, 23.572], [4.441, 0.795, 19.8], [7.022, 7.877, 22.186], [4.597, 4.344, 19.933], [1.771, 0.876, 22.18], [9.55, 0.877, 21.994], [9.509, 2.627, 23.949], [6.696, 9.627, 24.0], [1.768, 4.379, 22.174], [2.885, 9.625, 22.464], [4.254, 9.628, 23.937], [9.595, 0.993, 19.833], [1.976, 9.533, 18.491], [0.305, 0.875, 23.575], [9.549, 4.379, 21.995], [5.547, 7.876, 23.572], [2.399, 2.951, 16.54], [0.306, 4.376, 23.575], [0.71, 7.753, 18.251], [0.303, 7.874, 23.578], [0.4, 2.567, 20.026], [1.452, 6.122, 23.998], [8.46, 9.629, 20.285], [1.452, 2.629, 23.991], [5.849, 4.704, 18.106], [3.162, 2.662, 20.305], [7.102, 2.958, 18.237], [2.888, 6.127, 22.466], [8.138, 9.627, 22.476], [4.255, 2.628, 23.936], [9.828, 4.41, 19.884], [6.696, 2.627, 23.996], [2.823, 0.883, 18.449], [3.252, 4.384, 18.436], [8.14, 2.627, 22.474], [9.842, 7.892, 19.907], [2.887, 2.628, 22.462], [5.65, 2.553, 19.673], [8.374, 2.707, 20.29], [9.55, 7.874, 21.994], [0.713, 4.479, 18.324], [1.972, 6.124, 18.619], [9.119, 1.193, 16.383], [4.297, 7.875, 21.984], [1.583, 9.547, 16.422], [5.786, 9.952, 12.184], [2.066, 2.363, 13.436], [0.267, 2.216, 12.186], [10.028, 8.078, 16.487], [5.35, 0.269, 17.899], [8.691, 4.082, 14.596], [10.15, 1.823, 14.794], [6.583, 0.436, 15.547], [1.853, 1.236, 15.448], [4.115, 4.405, 16.235], [7.154, 9.54, 18.415], [2.734, 6.194, 16.407], [6.732, 9.156, 14.312], [3.911, 0.505, 15.632], [2.973, 8.199, 14.981], [4.912, 5.97, 12.881], [8.718, 9.73, 16.432], [0.59, 7.794, 14.53], [8.593, 7.652, 18.294], [0.471, 6.169, 20.143]]}, "structure_after_r2SCAN": {"cell_angstrom": [10.5, 10.5, 29.0], "elements": "O O O O Si Si O Si Si Si Si O O Si O O O O Si O O O Si O O O Si Si O Si Si Si Si O O O O Si O O O Si O Si O O O O Si O O O O O O Si Si O Si O O O O O Si O O O O Si O O Hf O O O O O O O O O O O O O O Hf O Hf O Hf O O Hf O O O O O Hf Hf O Hf O O O O O Hf O Hf Hf Hf O Hf O Hf O Hf O O O O O O Hf Hf Hf O Hf O O O Hf Hf Hf O O O O Hf Hf O O O O Gd Gd O Gd O O Gd Th Gd O Gd O Th O O O O O", "tags": "111001101011111101001001001001000101011101111011100000110100111010100101112111121122211222112212121121212222222112221212121211122212112121121112111111111111111111111", "positions_angstrom": [[1.108, 3.262, 10.459], [2.33, 6.846, 12.554], [10.287, 6.127, 12.978], [1.158, 9.436, 7.078], [10.282, 9.322, 7.884], [6.325, 5.489, 12.3], [4.31, 1.823, 12.289], [3.871, 9.848, 6.392], [9.852, 7.339, 14.052], [7.702, 5.45, 6.343], [4.319, 0.054, 9.189], [3.974, 6.675, 10.5], [1.035, 5.916, 10.575], [5.306, 1.456, 16.287], [3.303, 9.953, 13.228], [8.649, 3.089, 12.603], [6.388, 6.367, 6.144], [10.255, 0.287, 11.781], [8.786, 3.986, 8.736], [4.925, 8.612, 6.222], [10.226, 4.656, 8.786], [4.45, 1.598, 8.713], [5.206, 7.167, 6.905], [8.136, 9.48, 10.942], [5.641, 7.363, 8.47], [8.546, 9.056, 5.304], [3.573, 5.983, 11.911], [4.771, 2.083, 7.2], [7.656, 3.997, 5.609], [1.107, 4.604, 9.595], [1.164, 9.407, 5.466], [3.706, 4.853, 7.8], [9.131, 0.048, 5.707], [4.927, 4.9, 8.909], [3.899, 6.18, 6.864], [8.161, 3.606, 10.13], [9.299, 10.493, 7.336], [7.504, 2.987, 11.464], [5.885, 10.106, 9.534], [3.289, 4.38, 11.834], [9.624, 7.906, 7.423], [9.815, 9.504, 10.971], [4.204, 3.772, 14.206], [6.8, 10.397, 10.846], [3.576, 10.418, 10.622], [0.422, 7.996, 5.058], [9.488, 6.478, 15.403], [6.5, 6.19, 10.802], [5.338, 6.293, 9.659], [3.931, 3.467, 6.968], [6.352, 2.299, 7.068], [4.395, 0.877, 6.157], [0.125, 0.099, 5.0], [2.744, 9.601, 5.207], [8.119, 3.441, 16.25], [3.526, 3.131, 12.893], [9.46, 7.758, 5.788], [0.031, 8.179, 11.609], [7.792, 2.586, 6.414], [8.871, 6.288, 5.567], [6.227, 3.882, 11.914], [7.156, 1.456, 11.066], [7.407, 5.667, 13.44], [8.246, 1.367, 5.425], [4.152, 0.212, 12.123], [8.867, 2.793, 7.625], [5.967, 8.286, 18.207], [2.251, 5.004, 8.499], [7.91, 5.144, 7.949], [0.815, 6.799, 11.862], [3.472, 9.816, 7.98], [10.388, 9.484, 9.461], [1.888, 3.339, 18.473], [8.671, 8.428, 13.914], [1.493, 10.244, 23.86], [5.198, 8.417, 15.049], [0.385, 10.41, 19.596], [8.421, 5.12, 18.341], [5.758, 6.667, 20.147], [6.736, 6.746, 23.863], [3.15, 10.21, 20.187], [3.264, 8.561, 18.236], [1.808, 8.494, 22.043], [9.551, 10.249, 23.81], [9.547, 6.753, 23.818], [8.192, 1.712, 18.231], [5.5, 3.062, 16.643], [5.588, 1.496, 23.431], [4.338, 5.004, 21.85], [8.18, 6.75, 22.341], [5.662, 10.251, 20.014], [4.634, 8.509, 19.76], [4.338, 1.497, 21.845], [7.063, 4.998, 22.047], [7.166, 6.765, 18.713], [7.062, 1.498, 22.047], [3.218, 6.743, 20.157], [4.294, 6.756, 23.808], [8.473, 6.798, 20.279], [0.272, 1.954, 17.538], [5.592, 4.998, 23.435], [4.476, 1.396, 19.676], [7.062, 8.498, 22.049], [4.65, 4.939, 19.806], [1.811, 1.496, 22.043], [9.59, 1.498, 21.857], [9.55, 3.248, 23.812], [6.737, 10.248, 23.863], [1.808, 5.0, 22.037], [2.926, 10.246, 22.327], [4.295, 10.249, 23.8], [9.632, 1.593, 19.738], [1.986, 10.137, 18.424], [0.345, 1.496, 23.438], [9.589, 5.0, 21.858], [5.587, 8.497, 23.435], [2.431, 3.552, 16.474], [0.346, 4.997, 23.438], [0.764, 8.358, 18.218], [0.343, 8.495, 23.441], [0.424, 3.168, 19.904], [1.492, 6.743, 23.861], [8.487, 10.232, 20.174], [1.492, 3.25, 23.854], [5.907, 5.277, 17.958], [3.197, 3.275, 20.188], [7.162, 3.545, 18.112], [2.928, 6.748, 22.33], [8.178, 10.248, 22.339], [4.295, 3.249, 23.799], [9.867, 5.011, 19.771], [6.736, 3.248, 23.859], [2.841, 1.483, 18.332], [3.316, 4.979, 18.321], [8.18, 3.248, 22.337], [9.863, 8.476, 19.8], [2.927, 3.249, 22.325], [5.671, 3.15, 19.524], [8.407, 3.309, 20.18], [9.59, 8.495, 21.857], [0.77, 5.073, 18.242], [2.019, 6.71, 18.499], [9.169, 1.72, 16.321], [4.337, 8.496, 21.847], [1.569, 10.075, 16.363], [5.768, 10.102, 12.162], [2.082, 2.528, 13.352], [0.23, 2.283, 12.18], [10.083, 8.604, 16.398], [5.361, 0.884, 17.835], [8.909, 4.483, 14.473], [10.198, 2.326, 14.73], [6.637, 0.89, 15.535], [1.902, 1.743, 15.478], [4.17, 4.911, 16.099], [7.187, 10.131, 18.282], [2.725, 6.705, 16.371], [6.816, 9.536, 14.294], [3.969, 0.917, 15.573], [3.05, 8.688, 15.098], [4.895, 6.11, 12.869], [8.776, 10.272, 16.324], [0.725, 8.153, 14.46], [8.624, 8.22, 18.188], [0.49, 6.756, 20.029]]}, "run_times": ["melt and quench of 2 cells with the learned potential PET-MAD, 64 runs (165 atoms): 2,091 to 6,829 s each on 4 vCPUs (AMD EPYC, Intel Xeon).", "r²SCAN relaxation in VASP, 128 runs (165 atoms): 1,042 to 4,880 s each on 16 vCPUs (AMD EPYC, Intel Xeon).", "HSE06 single point in VASP, 4 runs (165 atoms): 1,781 to 2,546 s each on 16 vCPUs (AMD EPYC)."]}